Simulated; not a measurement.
{"formula": "CsZn2In2F7", "space_group": "R32", "property": "refractive index and optical absorption", "method": {"name": "r²SCAN by independent particles, moved to HSE06's gap, without excitons, local fields, phonons or spin–orbit coupling", "program": "dft", "known_error": "In our tests on 54 crystals with direct gaps over 1.2 eV, it missed the refractive index measured below the gap by 3% on average, while Abbe numbers were about a quarter too high, and absorption near the edge was often only half the measured."}, "notes": ["The onsets share the error of HSE06's gap. In our tests on 31 oxides and halides of Zn, Cd, Ga, In, Ge, Sn or Sb, HSE06's gap was nearly always narrower than the measured one, by 0.55 eV on average.", "Coordinates of k are in the reciprocal axes of the conventional cell.", "The remaining notes are on the crystal's structure and ground state.", "The gap of a halide in r²SCAN is typically 25 to 35% too narrow, by our tests."], "caution": "Some of these results are doubtful; see the notes after them.", "structure": {"cell": {"a": 5.997, "c": 23.556}, "sites": [["Cs", "3a", 0, 0, 0], ["Zn", "6c", 0, 0, 0.4183], ["In", "6c", 0, 0, 0.2023], ["F", "3b", 0, 0, 0.5], ["F", "18f", 0.0163, 0.4698, 0.9344]], "relaxed_in": "r²SCAN", "starting_structure": "a calculated one from the Alexandria database"}, "values": {"refractive_index_at_long_wavelengths": 1.79, "electronic_permittivity": 3.19, "refractive_index_at_589_nm": 1.91, "refractive_index_at_589_nm_by_polarisation": {"across c": 2.0, "along c": 1.7}, "birefringence_at_long_wavelengths": 0.187, "birefringence_at_589_nm": 0.297, "abbe_number": null, "onset_of_direct_absorption_at_1_per_μm_eV": 3.0, "onset_above_band_gap_eV": 0.77, "onset_of_direct_absorption_at_10_per_μm_eV": 3.56, "direct_absorption_at_589_nm_per_μm": 0, "efficiency_of_an_ideal_solar_cell_0.5_μm_thick_by_direct_absorption_percent": 3.1}, "ground_state": {"method": "r²SCAN", "program": "dft", "energy_above_hull_meV_per_atom": 94, "magnetic_order": "none"}, "notes_on_the_results": {"notes": ["Every transition is moved up by 0.46 eV, which makes the least direct gap 2.97 eV, as in HSE06. The band gap in HSE06 is 2.23 eV, and without phonons nothing is absorbed between the two.", "The transition across r²SCAN's least direct gap, at the zone-boundary point k = (0, 0, 1.5), is forbidden or nearly so: its Kane energy 2|p|²/m is under 0.01 eV. The first transition at that point whose mean Kane energy is 1 eV or more lies 0.78 eV higher.", "Some polarisation reaches 1 per μm at 2.99 eV, and at 3.28 eV all of them do, a spread of 0.29 eV. By axis, it is first reached at 2.99 eV across c and 3.28 eV along c.", "Up to 10 eV, the mean ε₂, smoothed by 0.1 eV, has peaks of 9.0 at 3.8 eV, 2.5 at 5.9 eV and 1.1 at 8.0 eV.", "The mean index rises by 0.1230 from 656 to 486 nm, for an Abbe number of 7.4, which doesn't count, since with phonons the crystal would absorb some of that light across its indirect gap.", "Sunlight (AM1.5G) offers 10.1 mA/cm² above the band gap of 2.23 eV, of which a film 500 nm thick on a mirror, with no reflection at its front, absorbs 1.8 by direct transitions. With only the radiative loss of a perfect absorber with that gap, a film's efficiency would be 3.1%. With so indirect a gap a real film also absorbs with a phonon's help, as silicon does, and could be far more efficient."]}, "run_times": {"this_property": ["HSE06 single point with band energies (12 atoms, 49 k-points, bands at 3 k-points): 17 s on 16 vCPUs (AMD EPYC).", "r²SCAN single point with independent-particle optics (12 atoms, 108 k-points, 102 bands, k·p interpolation between the k-points): 2.2 min on 4 vCPUs (Intel Xeon).", "r²SCAN single point with independent-particle optics (12 atoms, 108 k-points, 1 k-point for the optics, 23 empty bands): 28 s on 4 vCPUs (Intel Xeon).", "Together these used 15 vCPU-minutes."]}}